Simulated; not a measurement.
{"formula": "V2FeSi2", "space_group": "C2/m", "property": "band gap", "method": {"name": "HSE06, without phonons or spin–orbit coupling", "program": "dft", "known_error": "In our tests HSE06 closed several narrow gaps, of up to 0.3 eV, and an optical one of 0.75 eV. A zero can also be false where the real crystal has a lower symmetry."}, "notes": ["The remaining notes are on the crystal's structure and ground state.", "r²SCAN puts the magnetic metals Cr, Fe and Co too low in energy beside many of their compounds, so one that has been made can seem unstable, most of all where that element is among its competing phases.", "r²SCAN can give a metal moments that are too large, or that the real one lacks, and can choose the wrong order."], "values": {"band_gap_eV": 0.0}, "structure": {"cell": {"a": 9.199, "b": 3.664, "c": 8.591, "beta": 117.56}, "sites": [["V", "4i", 0, 0, 0.1694], ["V", "4i", 0.1834, 0, 0.594], ["Fe", "4i", 0.2821, 0, 0.1282], ["Si", "4i", 0.3561, 0, 0.9161], ["Si", "4i", 0.4764, 0, 0.6235]], "relaxed_in": "r²SCAN", "starting_structure": "a calculated one from the Alexandria database"}, "ground_state": {"method": "r²SCAN", "program": "dft", "energy_above_hull_meV_per_atom": 162, "band_gap_eV": 0.0, "magnetic_order": "antiferromagnetic"}, "run_times": {"this_property": ["HSE06 single point with band energies (20 atoms, 72 k-points, bands at 13 k-points, spin-polarised): 2.2 min on 16 vCPUs (Intel Xeon).", "HSE06 single point (20 atoms, 72 k-points, spin-polarised): 99 s on 16 vCPUs (Intel Xeon).", "Together these used 62 vCPU-minutes."]}}